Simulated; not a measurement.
{"formula": "ScMn6Ge6", "space_group": "P6/mmm", "property": "vacancy", "of": {"defect": "Mn vacancy", "charge": 0}, "method": {"name": "r²SCAN supercell, relaxed in a fixed cell", "program": "dft", "known_error": "In 25 pure metals the vacancy's energy was 0.3 eV from the measured one on average and up to 1.1 eV off; no alloy or metallic compound was checked, and of magnetic compounds only two oxides, whose O vacancies were 0.3 and 0.9 eV too high."}, "notes": ["It is in an antiferromagnetic supercell of 104 atoms that repeats every 10.2 Å.", "In the compound the chemical potential of Mn is at most its element's, and wherever it is lower, the vacancy costs less by as much.", "The remaining notes are on the crystal's structure and ground state.", "r²SCAN can give a metal moments that are too large, or that the real one lacks, and can choose the wrong order."], "values": {"formation_energy_with_its_atom_put_in_its_element_eV": 1.58, "the_same_with_no_atom_moved_eV": 1.69, "element_as": "antiferromagnetic δ-Mn (space group Im-3m, lower in r²SCAN than its usual form)", "change_of_net_moment_muB": 1.0}, "structure": {"cell": {"a": 5.125, "c": 8.086}, "sites": [["Sc", "1a", 0, 0, 0], ["Mn", "6i", 0.5, 0, 0.2502], ["Ge", "2c", "1/3", "2/3", 0], ["Ge", "2d", "1/3", "2/3", 0.5], ["Ge", "2e", 0, 0, 0.3388]], "relaxed_in": "r²SCAN", "starting_structure": "a measured one from the Crystallography Open Database"}, "ground_state": {"method": "r²SCAN", "program": "dft", "energy_above_hull_meV_per_atom": 3, "magnetic_order": "antiferromagnetic"}, "notes_on_the_results": {"notes": ["Relaxing moves the nearest atoms: 6 Ge by between 0.04 Å inwards and 0.08 Å outwards; 4 Mn by 0.06 Å inwards.", "A learned potential (PET-OMat) gave DFT its first guess, and found no other low minimum by pushing the atoms around this vacancy."]}, "run_times": {"this_property": ["The learned potential PET-OMat, relaxations of a supercell with a vacancy (103 atoms, 1 defect position): 35 s on 16 vCPUs (AMD EPYC).", "r²SCAN relaxation in a fixed cell, 2 runs (18 k-points, spin-polarised, 4 steps): 4.5 min (104 atoms) and 4.8 min (103 atoms) on 16 vCPUs (AMD EPYC).", "r²SCAN single point, 3 runs (spin-polarised): from 57 s (26 atoms, 576 k-points) to 14 min (103 atoms, 144 k-points) on 16 vCPUs (AMD EPYC), summing to 18 min.", "r²SCAN single point (26 atoms, 72 k-points, spin-polarised): 38 s on 4 vCPUs (AMD EPYC).", "Together these used 7.6 vCPU-hours.", "Its runs, timed or not, include those on the perfect crystal, but not any shared ones behind its element's energy."]}}